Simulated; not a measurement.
{"formula": "LiB5O7(OH)2", "space_group": "P2_1/c", "property": "band gap under pressure", "method": {"name": "r²SCAN, from cells of slightly less and more volume with the shape and atoms relaxed, at 0 K", "program": "dft", "known_error": "In our tests of r²SCAN on nine mostly stiff crystals without moments, the gap's dE/d ln V was on average 1.0 eV from the measured one and its dE/dP 7 meV per GPa, though a soft crystal's error per GPa can be many times that."}, "notes": ["The remaining notes are on the crystal's structure and ground state.", "The gap in r²SCAN is typically 20 to 30% too narrow, by our tests."], "structure": {"cell": {"a": 5.507, "b": 9.065, "c": 13.578, "beta": 91.92}, "sites": [["Li", "4e", 0.0255, 0.0913, 0.1977], ["H", "4e", 0.1598, 0.7403, 0.9225], ["H", "4e", 0.3802, -0.003, 0.0819], ["B", "4e", 0.0153, 0.1674, 0.3991], ["B", "4e", 0.2204, 0.1394, 0.9905], ["B", "4e", 0.265, 0.0379, 0.657], ["B", "4e", 0.3157, 0.1761, 0.8144], ["B", "4e", 0.4015, 0.7011, 0.8192], ["O", "4e", 0.0397, 0.2443, 0.9822], ["O", "4e", 0.149, 0.1948, 0.3192], ["O", "4e", 0.1479, 0.5565, 0.0935], ["O", "4e", 0.1948, 0.0616, 0.7511], ["O", "4e", 0.2003, 0.7328, 0.3553], ["O", "4e", 0.2419, 0.0665, 0.0791], ["O", "4e", 0.3622, 0.1109, 0.9133], ["O", "4e", 0.459, 0.112, 0.6194], ["O", "4e", 0.4565, 0.7237, 0.7242]], "relaxed_in": "r²SCAN", "starting_structure": "a measured one from the Crystallography Open Database"}, "values": {"gap_slope_with_pressure_meV_per_GPa": 140, "gap_slope_with_log_volume_eV": -3.53, "least_direct_gap_slope_with_log_volume_eV": -3.47, "hydrostatic_bulk_modulus_GPa": 25.3}, "ground_state": {"method": "r²SCAN", "program": "dft", "energy_above_hull_meV_per_atom": 0, "band_gap_eV": 6.78, "magnetic_order": "none"}, "notes_on_the_results": {"notes": ["With 2% less and more volume (steps of 0.02 in ln V), and the shape and atoms relaxed, the pressure changes by +0.53 and −0.48 GPa, which is a bulk modulus of 25.3 GPa. Each 1% of volume changes a by 0.13%, b by 0.40% and c by 0.46%, and the angles too.", "The r²SCAN gap changes by +72 meV when squeezed and by −70 meV when stretched, so dE/d ln V is −3.53 eV and dE/dP is 139.7 meV per GPa.", "The least direct gap changes by +70 meV when squeezed and by −69 meV when stretched, so its dE/d ln V is −3.47 eV and its dE/dP is 137.3 meV per GPa."]}, "run_times": {"this_property": ["r²SCAN relaxation in a fixed cell, 9 runs (68 atoms, 60 k-points): from 22 s (4 steps) to 2.1 min (7 steps) on 16 vCPUs, summing to 11 min.", "r²SCAN single point with band energies, 3 runs (68 atoms, 16 k-points, bands at 34 k-points): 29 to 35 s each on 16 vCPUs (Intel Xeon), summing to 96 s.", "Together these used 3.3 vCPU-hours."]}}